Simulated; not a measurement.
{"formula": "ScRuRhAl", "space_group": "Pmmm", "property": "optical response and colour of a metal", "method": {"name": "r²SCAN", "program": "dft", "known_error": "In our tests on 21 metals, its reflectance near 633 nm missed the measured one by 4 percentage points in the median, but by 19 to 28 in copper, TiN and AuAl₂, and in an earlier test by 38 in VN."}, "notes": ["The spectrum is that of independent particles, without local fields or spin–orbit coupling. The free electrons' damping isn't calculated, but taken as 0.1 eV. The transitions between bands are smeared by 0.1 eV, and their lifetimes, which would smooth peaks and dips, are left out.", "A reflectance is a flat surface's at normal incidence, and the colour is that of its mirror reflection in daylight. They and ε are means over polarisations. The film is free-standing and has that mean ε, and the sunlight is AM1.5G. The sphere is far smaller than the wavelength, and a value for a range is a mean over photon energy. The dip is the lowest clear local minimum from 390 to 750 nm, and its place is only rough.", "The lowest plasmon is taken as the first energy at which ε₁ rises through zero with an ε₂ under 2, or under 5 if that zero is sharp. The strongest peak of energy loss can lie far higher. Over 8 eV ε₁ often grazes zero, so the plasmon can be many eV wide, and another zero could have counted. Its energy hasn't been tested against measurement."], "values": {"unscreened_plasma_energy_of_free_electrons_eV": 5.39, "least_unscreened_plasma_energy_over_polarisations_eV": 5.19, "polarisation_of_plasmon_and_onset": "none, as they are those of the mean ε", "lowest_plasmon_eV": 16.74, "interband_onset_eV": null, "reflectance_percent": {"450 nm": 44, "550 nm": 45, "633 nm": 42, "650 nm": 41}, "permittivity_at_633_nm": {"ε1": 7.0, "ε2": 15}, "dip_in_reflectance": {"wavelength_nm": 700, "reflectance_percent": 38}, "interband_ε2": {"0.5 eV": 48, "0.75 eV": 25, "1 eV": 14, "1.25 eV": 13, "1.5 eV": 10, "2 eV": 15, "3 eV": 12, "5 eV": 12}, "colour_CIELAB": {"L*": 72, "a*": -1, "b*": 1, "C*": 1}, "sunlight_absorbed_by_an_opaque_piece_percent": 47, "daylight_through_a_10_nm_film_percent": 29, "width_of_hyperbolic_range_eV": 0.0, "absorption_of_a_small_sphere_in_water_um2_per_um3": {"400 to 700 nm": 14, "700 to 1350 nm": 9.5}, "mean_interband_ε2_from_800_to_2500_nm": 20}, "structure": {"cell": {"a": 3.138, "b": 4.332, "c": 4.333}, "sites": [["Sc", "1a", 0, 0, 0], ["Ru", "1d", 0.5, 0, 0.5], ["Rh", "1f", 0.5, 0.5, 0], ["Al", "1g", 0, 0.5, 0.5]], "relaxed_in": "r²SCAN", "starting_structure": "a calculated one from the Alexandria database"}, "ground_state": {"method": "r²SCAN", "program": "dft", "energy_above_hull_meV_per_atom": 12, "magnetic_order": "none"}, "notes_on_the_results": {"notes": ["The free electrons' plasma energy is 5.39 eV (5.5 along a, 5.5 along b and 5.2 along c). The mean ε₁ first rises through zero at 1.55 eV, but with an ε₂ of 11 that is too damped to count as a plasmon. The lowest zero that is sharp, or has little loss, is the plasmon at 16.74 eV.", "Up to 8 eV, the mean ε₂ of the transitions between bands has local peaks of 16 at 2.1 eV and 15 at 4.0 eV. It is already over 1 at 0.3 eV, the lowest energy that is looked at, so no onset is given. A clear window, in which it stays under 1 just above the plasmon, is looked for only where the plasmon lies under 5 eV.", "At 633 nm, by axis, ε is 6.5 + 8.7i along a, 7.9 + 20i along b and 6.7 + 16i along c. Depending on the polarisation, it reflects 34% along a, 49% along b and 45% along c, a contrast of 15 points.", "Between 0.5 and 5 eV, a small sphere of it in water absorbs with its most prominent peak at 1.60 eV, where its cross-section for each volume is 15 μm² per μm³ and ε is −3.0 + 7.6i for the polarisation that absorbs most. By 5 eV that cross-section has risen further, to 43. The sphere's plasmon needs ε₁ near −3.5 and a small ε₂.", "From 4.25 eV to 5.40 eV, ε₁ is negative for one polarisation and positive for another, and that is the widest of several such stretches. But to count as hyperbolic it has to be larger in size than ε₂ in both, and no such range is 0.05 eV wide. Within that stretch it comes nearest at 4.52 eV, where ε is 0.42 + 13i along a, 2.3 + 12i along b and −2.8 + 15i along c."]}, "run_times": {"this_property": ["r²SCAN single point with independent-particle optics (4 atoms, 980 k-points, 490-point k-mesh for the optics, 58 bands, k·p interpolation between the k-points): 46 s on 4 vCPUs (AMD EPYC)."]}}